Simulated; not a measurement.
{"subject": "Diffusion of one Pd adatom on bare Ge(100), with buckled dimers (p(2×2))", "series": ["Adatoms on bare Ge(100), with buckled dimers (p(2×2)), in which the adatom changes", "Pd adatoms on bare faces of compounds and semiconductors, in which the substrate changes"], "substrate": "The cell has Ge₅₆H₁₆ and one adatom, in 11.31 × 11.31 Å at 90°, and is 25.2 Å high. The slab was cut from the bulk crystal, with 7 atomic layers and an H-capped back. The lowest 2 layers and their H are held. Its lattice constants are r²SCAN+rVV10's. The p(2×2) buckling stands in for the real face's closely related c(4×2). The clean slab was relaxed in each semilocal method, also from one random shake, after which it distorted by up to 0.13 Å in PBEsol (which lowers the cell by 0.02 eV). Each method keeps its own lowest structure, and the others' began from r²SCAN+rVV10's.", "method": {"r²SCAN+rVV10": "Plane-wave PAW in the DFT code, with a cutoff of 510 eV (the middle of a smooth one), 2 × 2 k-points shifted off Γ, Gaussian smearing of 0.01 eV extrapolated to zero, and a dipole correction. Spin is collinear, with a free moment. Each site and saddle is converged to 0.03 eV/Å on DFT's own forces, and each saddle's DFT curvature along its path is negative or nearly zero, unless a doubt says otherwise. Forces had an SCF tolerance of 1e-6 eV an atom, which is looser than the default. Each energy had the default, and the program's search for lower electronic states.", "rev-vdW-DF2": "Converged in the same way in the same cell, with a cutoff of 510 eV. Its points began at r²SCAN+rVV10's, and it had no search of its own for other sites or paths.", "PBEsol": "Converged in the same way in the same cell, with a cutoff of 510 eV. r²SCAN+rVV10's points didn't give its barriers, so it had a search of its own, from those paths.", "HSE06+D3(BJ)": "Single points on r²SCAN+rVV10's structures, at 510 eV, with the search for lower electronic states. D3 has its published weights, under which its coefficients can jump along a path, so the barriers are HSE06's without it. Only each route's highest saddle was repeated.", "search": "The learned potential PET-MAD-S v1.6.0, corrected to this case's 104 r²SCAN+rVV10 points, proposed the structures. From 19 unlike places it found 12 sites and traced 9 paths between sites. Exchange with the surface's atoms isn't covered. Every energy here is DFT's, but which sites a saddle joins, and the stability of each point in other directions, rest on that corrected potential. Further rounds let routes stop at minima beneath the surface that lie above the lowest site, but DFT converged no lower route, so the sites and routes are the earlier rounds'.", "left_out": "The energies have no zero-point or thermal part, and no spin–orbit coupling. The cell is neutral, and the surface has no defects but those named."}, "known_errors": ["Against 87 measured barriers on flat faces, mostly of metals, r²SCAN+rVV10's median error is 26% (0.08 eV), more often too high than too low, which misses our mark of 20%. Between cases that share an adatom or a substrate and differ by over 0.1 eV, it has the right order in 169 of 186 pairs, with a mean error of 47% of the mean difference. The measurements have errors too, and those of different laboratories sometimes differ severalfold. Only 9 of them aren't on metals (Ge(001), Si(001), TiO2(110), graphene), and there the median error is 31% (0.09 eV), or 26% in PBEsol.", "Against 26 measured adsorption energies of metal atoms, nearly all on metals, r²SCAN+rVV10's median error is 26% (0.53 eV; always guessing the measured median gives 15%), and it binds too strongly in 21. That misses our mark of 10%.", "A harder search from other starts, begun on another potential, was made for 19 random cases of this sort (4 slower ones, on the less symmetric faces above all, had not ended, and may do worse). It changed 1 of 18 barriers by over 0.03 eV (+0.12 eV), and 3 more had a value in only one of the searches. Rearranged structures are only met by chance, and it met one over 0.1 eV below the usual search's lowest in 4 of those cases. In one its lowest site was 0.1 eV (3%) lower.", "Thicker or wider slabs of this sort weren't tried with an adatom."], "meanings": "An adsorption energy is from the clean slab and the free atom, and is negative where the atom binds. A barrier for hopping is the highest saddle on the lowest route that was found from the adatom's lowest site to a copy of it, less that site's energy. A structure counts as rearranged, and not as a site, if an atom of the slab has left its place, or if the adatom lies over 2 Å below where it would touch the slab from above (by covalent radii).", "doubts": ["Some of these results are doubtful; see the notes after them."], "energies_eV": {"barrier for hopping, in the easiest direction": {"r²SCAN+rVV10": 0.445, "rev-vdW-DF2": 0.436, "PBEsol": 0.536, "HSE06": 0.308}, "barrier for hopping, in any other direction": {"r²SCAN+rVV10": 0.456, "rev-vdW-DF2": 0.531, "PBEsol": 0.581, "HSE06": 0.364}, "adsorption energy": {"r²SCAN+rVV10": -3.781, "rev-vdW-DF2": -3.522, "PBEsol": -3.976, "HSE06+D3(BJ)": -3.259}, "adsorption energy in the rearranged structure": {"r²SCAN+rVV10": -4.481}}, "agreement_between_methods": ["The barrier for hopping spans 0.228 eV among these 4 methods, or 53% of their mean size.", "The adsorption energy spans 0.717 eV among these 4 methods, or 20% of their mean size.", "They agree on the sign of each energy that more than one of them gives."], "routes_in_r²SCAN+rVV10": {"barrier for hopping, in the easiest direction": "The route runs along the dimer rows. On the corrected potential the route has 8 moves, of 2.6, 3.7, 2.6, 1.5, 2.6, 3.7, 2.6 and 1.5 Å, and advances by (-5.7, -5.7) Å.", "barrier for hopping, in any other direction": "The route runs across the dimer rows. On the corrected potential the route has 4 moves, of 2.6, 3.7, 2.6 and 2.5 Å, and advances by (5.7, -5.7) Å."}, "sites_and_saddles_in_r²SCAN+rVV10": {"lowest site": {"nearest_neighbours_A": "1 Ge at 2.50, 1 Ge at 2.55, 1 Ge at 2.56, 1 Ge at 2.71, 1 Ge at 2.96", "height_over_the_clean_slab's_outermost_atom_A": -0.87, "most_displaced_atom_of_the_slab": "Ge, by 0.30 Å", "adatom's_Bader_charge_e": -0.21, "adatom's_Hirshfeld_moment_muB": 0.0, "highest_filled_and_lowest_empty_level_at_the_sampled_k_points_from_the_vacuum_eV": {"r²SCAN+rVV10": [-4.97, -4.52], "HSE06+D3(BJ)": [-5.06, -4.28]}, "atoms_around_the_adatom_A": "Pd 0.00 0.00 0.00; Ge -2.38 0.10 -0.76; Ge -1.29 2.20 0.15; Ge -0.72 -1.09 -2.20; Ge 0.81 -2.47 -0.77; Ge 2.45 -1.40 0.87; Ge 0.71 3.29 -0.77; Ge 2.13 1.78 -2.11; Ge 3.49 0.22 -0.77; Ge 0.71 0.39 -3.58"}, "saddle of the hop in the easiest direction": {"energy_over_the_lowest_site_eV": 0.445, "nearest_neighbours_A": "1 Ge at 2.34, 1 Ge at 2.37", "height_over_the_clean_slab's_outermost_atom_A": 0.22, "most_displaced_atom_of_the_slab": "Ge, by 0.28 Å", "adatom's_Bader_charge_e": -0.25, "adatom's_Hirshfeld_moment_muB": 0.0, "highest_filled_and_lowest_empty_level_at_the_sampled_k_points_from_the_vacuum_eV": {"r²SCAN+rVV10": [-4.75, -4.38], "HSE06+D3(BJ)": [-4.85, -4.14]}, "adatom's_rough_share_of_the_motion_along_the_path": 0.92, "atoms_around_the_adatom_A": "Pd 0.00 0.00 0.00; Ge -0.35 2.15 -0.83; Ge -1.37 -0.20 -1.92; Ge -3.00 -1.06 -0.21; Ge 0.31 -1.42 -3.24; Ge 1.85 -2.75 -1.84; Ge 1.69 3.02 -1.87; Ge 3.53 -1.78 -0.22"}, "saddle of the hop in another direction": {"energy_over_the_lowest_site_eV": 0.456, "nearest_neighbours_A": "2 Ge at 2.43, 1 Ge at 2.44", "height_over_the_clean_slab's_outermost_atom_A": -0.61, "most_displaced_atom_of_the_slab": "Ge, by 0.12 Å", "adatom's_Bader_charge_e": -0.2, "adatom's_Hirshfeld_moment_muB": 0.0, "highest_filled_and_lowest_empty_level_at_the_sampled_k_points_from_the_vacuum_eV": {"r²SCAN+rVV10": [-4.96, -4.53], "HSE06+D3(BJ)": [-5.06, -4.29]}, "adatom's_rough_share_of_the_motion_along_the_path": 0.81, "atoms_around_the_adatom_A": "Pd 0.00 0.00 0.00; Ge -1.62 1.47 -1.07; Ge 1.62 -1.47 -1.06; Ge 0.00 0.00 -2.44; Ge -3.23 0.45 0.62; Ge 3.24 -0.45 0.62; Ge 0.72 -3.57 -0.19; Ge -0.72 3.57 -0.19"}, "other site 1": {"energy_over_the_lowest_site_eV": 0.151, "nearest_neighbours_A": "1 Ge at 2.33, 1 Ge at 2.37, 1 Ge at 2.50", "height_over_the_clean_slab's_outermost_atom_A": 0.54, "most_displaced_atom_of_the_slab": "Ge, by 0.47 Å", "adatom's_Bader_charge_e": -0.31, "adatom's_Hirshfeld_moment_muB": 0.0, "highest_filled_and_lowest_empty_level_at_the_sampled_k_points_from_the_vacuum_eV": {"r²SCAN+rVV10": [-4.84, -4.3]}, "atoms_around_the_adatom_A": "Pd 0.00 0.00 0.00; Ge -0.72 -2.02 -0.91; Ge 0.32 0.45 -2.31; Ge 2.04 1.29 -0.62; Ge 3.58 -0.53 -1.38; Ge 1.01 -3.81 -0.47; Ge 1.36 -1.28 -3.70; Ge -1.43 1.66 -3.53"}, "rearranged structure": {"energy_over_the_lowest_site_eV": -0.7, "place": "beneath the surface", "nearest_neighbours_A": "1 Ge at 2.46, 1 Ge at 2.49, 1 Ge at 2.50, 1 Ge at 2.55, 1 Ge at 2.56, 1 Ge at 2.58, 1 Ge at 2.66", "height_over_the_clean_slab's_outermost_atom_A": -2.33, "most_displaced_atom_of_the_slab": "Ge, by 0.59 Å", "adatom's_Bader_charge_e": -0.47, "adatom's_Hirshfeld_moment_muB": 0.0, "highest_filled_and_lowest_empty_level_at_the_sampled_k_points_from_the_vacuum_eV": {"r²SCAN+rVV10": [-4.95, -4.29]}, "atoms_around_the_adatom_A": "Pd 0.00 0.00 0.00; Ge -2.22 -0.73 -0.76; Ge -0.36 -2.14 1.21; Ge -0.64 0.75 -2.30; Ge -1.28 1.47 1.65; Ge 2.27 0.80 0.86; Ge 0.81 2.28 -0.88; Ge 0.56 -0.15 2.59; Ge 0.83 -3.47 -0.56; Ge 2.22 -2.03 -2.04; Ge -3.49 0.69 0.80; Ge 0.84 -0.67 -3.59; Ge -0.45 3.64 0.75; Ge 3.68 -0.63 -0.61; Ge -2.70 -2.61 1.35"}}, "in_the_other_searches": {"PBEsol": {"lowest site": {"nearest_neighbours_A": "1 Ge at 2.52, 1 Ge at 2.54, 1 Ge at 2.59, 1 Ge at 2.62, 1 Ge at 2.84", "size_of_the_adatom's_moment_muB": 0.0}, "saddle of the easiest hop": {"nearest_neighbours_A": "1 Ge at 2.41, 1 Ge at 2.49, 1 Ge at 2.51, 1 Ge at 2.66, 1 Ge at 2.80", "size_of_the_adatom's_moment_muB": 0.0}}}, "clean_surface": {"band_edges_on_a_Γ_centred_2x2_mesh_from_the_vacuum_eV": {"r²SCAN+rVV10": [-4.95, -4.65], "HSE06+D3(BJ)": [-5.05, -4.41]}, "the_same_at_the_k_points_of_the_adatom's_runs,_which_can_miss_the_edges": {"r²SCAN+rVV10": [-5.0, -4.58], "HSE06+D3(BJ)": [-5.1, -4.34]}}, "free_atom": {"moment_muB": {"r²SCAN+rVV10": 0.0, "rev-vdW-DF2": 0.0, "PBEsol": 0.0, "HSE06+D3(BJ)": 0.0}}, "notes_on_the_results": {"doubts": ["The search in PBEsol ended with a site or path that DFT hadn't converged and that might change a barrier.", "The search in PBEsol stopped at its limit of paths or time, with rival routes untraced, so a barrier may be too high, and the direction that is called the easiest is only the easiest that was found.", "r²SCAN+rVV10 converged on a lower saddle than the one given, which the search's last paths don't include, so it may have missed a lower route.", "PBEsol converged on a lower saddle than the one given, which the search's last paths don't include, so it may have missed a lower route.", "The search met a structure in which the atom has gone beneath the surface, or displaced or reacted with its atoms, and which is 0.70 eV lower in r²SCAN+rVV10 and 0.17 eV lower in PBEsol. So any barriers are those of a metastable adatom, and the barrier to that structure, which wasn't calculated, may be lower.", "In r²SCAN+rVV10 and PBEsol a path between sites that is lower than the hop leads down into a rearranged structure, on the corrected potential. It wasn't counted as a hop, so the atom may well sink or react before it hops, and no rates are given."]}, "run_times": ["r²SCAN+rVV10 relaxation of a clean slab (72 atoms): 146 s on 16 vCPUs (AMD EPYC).", "search for sites and paths on the learned potential PET-MAD-S v1.6.0 (73 atoms): 354 s on 8 vCPUs (Intel Xeon).", "r²SCAN+rVV10 single points that steer the search in the DFT code, 27 runs (73 atoms): 13 to 29 s each on one H100.", "search for sites and paths on the learned potential PET-MAD-S v1.6.0, corrected to the DFT points so far, 18 runs (73 atoms): 350 to 10,708 s each on 16 vCPUs (AMD EPYC, Intel Xeon).", "search for sites and paths on the learned potential PET-MAD-S v1.6.0, corrected to the DFT points so far, 8 runs (73 atoms): 406 to 2,591 s each on 8 vCPUs (AMD EPYC, Intel Xeon).", "r²SCAN+rVV10 points that settle a minimum, and its search for lower states, in the DFT code, 6 runs (73 atoms): 36 to 81 s each on one H100.", "r²SCAN+rVV10 points that settle a saddle, and its search for lower states, in the DFT code, 6 runs (73 atoms): 39 to 70 s each on one H100.", "r²SCAN+rVV10 single point of a clean slab, with the search for lower states, in the DFT code (72 atoms): 133 s on 16 vCPUs (AMD EPYC).", "r²SCAN+rVV10 states of a free atom in the DFT code (1 atoms): 108 s on 8 vCPUs (AMD EPYC).", "r²SCAN+rVV10 single point of a clean slab, for its band edges, in the DFT code (72 atoms): 8 s on one H100.", "r²SCAN+rVV10 single points for the adatom's vibrations in the DFT code, 3 runs (73 atoms): 17 to 19 s each on one H100.", "rev-vdW-DF2 relaxation of a clean slab, 2 runs (72 atoms): 37 to 147 s each on 16 vCPUs (AMD EPYC).", "rev-vdW-DF2 single point of a clean slab, with the search for lower states, in the DFT code (72 atoms): 95 s on 16 vCPUs (AMD EPYC).", "rev-vdW-DF2 states of a free atom in the DFT code (1 atoms): 38 s on 8 vCPUs (AMD EPYC).", "rev-vdW-DF2 points that settle a minimum, and its search for lower states, in the DFT code, 2 runs (73 atoms): 35 to 38 s each on one H100.", "rev-vdW-DF2 points that settle a saddle, and its search for lower states, in the DFT code, 4 runs (73 atoms): 35 to 67 s each on one H100.", "PBEsol relaxation of a clean slab, 2 runs (72 atoms): 24 to 127 s each on 16 vCPUs (AMD EPYC).", "PBEsol single point of a clean slab, with the search for lower states, in the DFT code (72 atoms): 81 s on 16 vCPUs (AMD EPYC).", "PBEsol states of a free atom in the DFT code (1 atoms): 21 s on 8 vCPUs (AMD EPYC).", "PBEsol points that settle a minimum, and its search for lower states, in the DFT code, 10 runs (73 atoms): 29 to 45 s each on one H100.", "PBEsol points that settle a saddle, and its search for lower states, in the DFT code, 54 runs (73 atoms): 35 to 177 s each on one H100.", "PBEsol single points that steer the search in the DFT code, 150 runs (73 atoms): 11 to 37 s each on one H100.", "HSE06+D3(BJ) single point of a clean slab, with the search for lower states, in the DFT code (72 atoms): 41 s on one H200.", "HSE06+D3(BJ) states of a free atom in the DFT code (1 atoms): 50 s on 8 vCPUs (Intel Xeon).", "HSE06+D3(BJ) single point of a clean slab, for its band edges, in the DFT code (72 atoms): 12 s on one H200.", "HSE06+D3(BJ) single points, with the search for lower states, in the DFT code (73 atoms): 88 s on one H100."]}